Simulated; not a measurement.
{"formula": "NiZrSnS3", "space_group": "Cmcm", "property": "electric field gradients and quadrupole couplings", "method": {"name": "r²SCAN+rVV10", "program": "our DFT code", "known_error": "In our tests on 74 crystals, 83 quadrupole couplings of various elements lay typically 10% from the measured ones, and within 25% four times in five, though small ones can be far off."}, "notes": ["The gradients are for atoms at rest. Vzz is the tensor's principal value of largest size. A coupling is the size of eQVzz/h, for the isotope's tabulated quadrupole moment Q (Stone, IAEA, INDC(NDS)-0833, 2021). A site's number counts its element's sites in the structure's order.", "Spin–orbit coupling is left out, which can move the gradients at and beside Sn. In our tests it moved some heavy elements' by next to nothing, and Bi's in Bi₂Se₃ by over half.", "The gradient at Ni is less sure than the known error says. In our repeats of gradients over 0.3 × 10²¹ V/m² that passed our other checks, our DFT code's and VASP's sizes differed by over a quarter at 17 of 48 sites of Ni and 12 of 44 of Ir, against 4% of all others."], "caution": "Some of these results are doubtful; see the notes after them.", "structure": {"cell": {"a": 3.625, "b": 13.242, "c": 9.728}, "sites": [["Ni", "4c", 0, 0.4406, 0.25], ["Zr", "4a", 0, 0, 0], ["Sn", "4c", 0, 0.7859, 0.25], ["S", "4c", 0, 0.0559, 0.25], ["S", "8f", 0, 0.3641, 0.0425]], "relaxed_in": "r²SCAN+rVV10", "starting_structure": "a calculated one from the Alexandria database"}, "values": {"sites": {"Ni": {"Vzz_1e21_V_per_m2": -0.89, "asymmetry": 0.26, "isotope": "61Ni", "quadrupole_coupling_size_MHz": 3.49, "highest_NQR_line_MHz": 1.76}, "Zr": {"Vzz_1e21_V_per_m2": -4.94, "asymmetry": 0.29, "isotope": "91Zr", "quadrupole_coupling_size_MHz": 21.0, "highest_NQR_line_MHz": 6.2}, "Sn": {"Vzz_1e21_V_per_m2": -18.9, "asymmetry": 0.88}, "S1": {"Vzz_1e21_V_per_m2": -3.68, "asymmetry": 0.23, "Vzz_axis": "along c", "isotope": "33S", "quadrupole_coupling_size_MHz": 6.18, "highest_NQR_line_MHz": 3.12}, "S2": {"Vzz_1e21_V_per_m2": 6.03, "asymmetry": 0.26, "Vzz_axis": "along c", "isotope": "33S", "quadrupole_coupling_size_MHz": 10.1, "highest_NQR_line_MHz": 5.12}}}, "ground_state": {"method": "r²SCAN+rVV10", "program": "our DFT code", "energy_above_hull_meV_per_atom": 75, "magnetic_order": "none"}, "notes_on_the_results": {"notes": ["By Löwdin's projections, S1's p orbital along the axis of Vzz holds 1.57 electrons, and the two across it 1.57 each on average; S2's p orbital along the axis of Vzz holds 1.47 electrons, and the two across it 1.58 each on average. These counts move charge from anions to cations, so they compare only between sites with like neighbours, and to about 0.03 electron. In our tests an imbalance of under 0.2 electron followed the gradient poorly.", "At Ni, Zr and Sn, a coarser mesh of k-points may change the gradient by up to a quarter, or by 0.04 × 10²¹ V/m² where it is small.", "Where the asymmetry is near 1, Vzz's sign and axis say little.", "The remaining notes are on the crystal's structure and ground state.", "The ground state's bands, in r²SCAN+rVV10, touch or overlap only slightly, and that functional can close a real gap."]}, "run_times": {"this_property": ["Our DFT code, r²SCAN+rVV10 single point with electric field gradients, 2 runs (12 atoms): 17 s (432 k-points) and 23 s (900 k-points) on 16 vCPUs (AMD EPYC).", "Our DFT code, r²SCAN+rVV10 single point (12 atoms, 432 k-points): 15 s on 16 vCPUs (AMD EPYC).", "Together these used 15 vCPU-minutes."]}}